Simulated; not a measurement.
{"formula": "Al2WO6", "space_group": "P4_2/mnm", "property": "lattice thermal conductivity", "of": {"temperature_K": 600}, "method": {"name": "the phonons' Boltzmann equation with three-phonon, four-phonon and isotope scattering, and wave-like tunnelling between branches, on forces from r²SCAN", "program": "The DFT code, phono3py 4.13 and FourPhonon 1.3, with our own scripts for the force constants", "known_error": "In our test of r²SCAN near 300 K on 44 crystals that are bonded in three dimensions, it lay typically 13% above single crystals' measured values and 50% above polycrystals', and one in ten was off by a factor of 2."}, "notes": ["The crystal is taken as perfectly ordered, and any mixing of its elements on one kind of site, as in a solid solution, would usually lower the conductivity, and greatly if their masses differ widely.", "The conductivity is a mean over directions, for the perfect lattice as it is at 0 K, whether or not that survives to this temperature.", "The force constants were fitted to the forces in 66 randomly displaced supercells, with Born charges found by perturbation theory with r²SCAN.", "The strongest bonds set the cubic forces' share, which says little of a loosely held atom.", "The carriers' medians are weighted by the heat that each mode carries, and that of the free path needn't be the product of the other two. These medians follow whichever modes still carry the heat, so more scattering can raise them.", "Branches are counted from the lowest at each wavevector.", "The phonons' mesh has 405 wavevectors, and a listed mode's share of the heat is that of all its equivalent wavevectors together. The modes nearest Γ also stand for the longer waves that the mesh misses, so their shares, and those of the lowest frequencies, depend on the mesh.", "Tunnelling between branches is in the conductivity, and is left out of the shares of the heat and of the medians.", "The grains' walls are taken to scatter every phonon. The values by axis within one grain have the bulk crystal's tunnelling.", "Wavevectors q are in the reciprocal axes of the conventional cell.", "The values leave out spin–orbit coupling.", "The remaining notes are on the crystal's structure and ground state.", "The gap in r²SCAN is typically 20 to 30% too narrow, by our tests."], "values": {"conductivity_W_per_m_K": 6.3, "conductivity_by_axis_W_per_m_K": {"a": 6.6, "b": 6.6, "c": 5.8}, "isotopically_pure_conductivity_W_per_m_K": 6.3, "conductivity_in_100_nm_grains_W_per_m_K": 4.8, "conductivity_by_axis_within_one_100_nm_grain_W_per_m_K": {"a": 5.0, "b": 5.0, "c": 4.4}, "frequency_below_which_heat_is_carried_in_100_nm_grains_cm-1": {"50%": 112, "90%": 367}, "percent_of_heat_by_the_lowest_three_branches_in_100_nm_grains": 54, "lattice_thermal_diffusivity_mm2_per_s": 1.6, "isochoric_heat_capacity_MJ_per_m3_K": 3.86, "heat_carriers": {"median_free_path_nm": 19, "median_speed_km_per_s": 3.6, "median_lifetime_ps": 5.2, "percent_of_heat_capacity_that_carries_half_the_heat": 0.57}, "frequency_below_which_heat_is_carried_cm-1": {"50%": 89, "90%": 329}, "percent_of_heat_by_frequency_cm-1": {"0 to 50": 16, "50 to 100": 42, "100 to 150": 19, "150 to 200": 5, "200 to 250": 4, "250 to 300": 3, "300 to 350": 4, "350 to 400": 3, "400 to 450": 1, "over 450": 4}, "percent_of_heat_by_branch": {"1": 31, "2": 16, "3": 18, "4": 5, "5": 8, "6": 2, "7 to 54": 19}, "modes_that_carry_the_most_heat": [{"branch": 1, "at": "q = (1/9, 1/9, 0)", "equivalent_wavevectors": 4, "frequency_cm-1": 40, "speed_km_per_s": 3.4, "lifetime_ps": 87, "percent_of_heat": 6.9}, {"branch": 3, "at": "q = (1/9, 0, 0)", "equivalent_wavevectors": 4, "frequency_cm-1": 59, "speed_km_per_s": 6.9, "lifetime_ps": 14, "percent_of_heat": 5.7}, {"branch": 3, "at": "q = (0, 0, 1/5)", "equivalent_wavevectors": 2, "frequency_cm-1": 70, "speed_km_per_s": 8.7, "lifetime_ps": 16, "percent_of_heat": 4.6}, {"branch": 1, "at": "q = (1/9, 0, 1/5)", "equivalent_wavevectors": 8, "frequency_cm-1": 51, "speed_km_per_s": 4.3, "lifetime_ps": 16, "percent_of_heat": 4.1}, {"branch": 1, "at": "q = (1/9, 0, 0)", "equivalent_wavevectors": 4, "frequency_cm-1": 39, "speed_km_per_s": 4.6, "lifetime_ps": 20, "percent_of_heat": 3.4}, {"branch": 3, "at": "q = (1/9, 0, 1/5)", "equivalent_wavevectors": 8, "frequency_cm-1": 90, "speed_km_per_s": 6.7, "lifetime_ps": 5.3, "percent_of_heat": 3.3}, {"branch": 1, "at": "q = (2/9, 1/9, 0)", "equivalent_wavevectors": 8, "frequency_cm-1": 76, "speed_km_per_s": 5.5, "lifetime_ps": 8.3, "percent_of_heat": 2.7}, {"branch": 1, "at": "q = (2/9, 1/9, 1/5)", "equivalent_wavevectors": 16, "frequency_cm-1": 79, "speed_km_per_s": 4.1, "lifetime_ps": 7.6, "percent_of_heat": 2.7}], "heat_capacity_weighted_anharmonic_linewidth_percent_of_frequency": 3.5, "cubic_forces_at_classical_thermal_displacements_percent_of_harmonic": 18, "four_phonon_percent_of_heat_carrying_phonons_scattering": 7, "tunnelling_percent_of_conductivity": 14}, "structure": {"cell": {"a": 4.486, "c": 8.604}, "sites": [["Al", "4e", 0, 0, 0.3359], ["W", "2a", 0, 0, 0], ["O", "4f", 0.3048, 0.3048, 0], ["O", "8j", 0.3017, 0.3017, 0.3338]], "relaxed_in": "r²SCAN", "starting_structure": "a calculated one from the Alexandria database"}, "ground_state": {"method": "r²SCAN", "program": "dft", "energy_above_hull_meV_per_atom": 13, "magnetic_order": "none"}, "notes_on_the_results": {"notes": ["The conductivity would be 7% higher without four-phonon scattering, and unchanged in the relaxation-time approximation.", "Our own correction for the longest sound waves, which phono3py's mesh samples poorly, gives 14% of the conductivity.", "Tunnelling isn't calculated again for the mean values without four-phonon scattering, with one isotope of each element and in grains, but is held at 0.91 W/(m K).", "By the fitted force constants, the lowest optical mode at Γ is 91 cm⁻¹, moving the atoms mostly perpendicular to c, with 83% of its kinetic energy on W and 12% on Al; and the lowest mode of the waves that double the cell, at Z, is 71 cm⁻¹, moving the atoms mostly perpendicular to c, with 72% of its kinetic energy on W, 15% on O and 13% on Al.", "A separate calculation of its harmonic spectrum, by frozen waves, found no imaginary mode at its own wavevectors."]}, "run_times": {"this_property": ["Drawing of randomly displaced supercells: 2 s on 4 vCPUs (Intel Xeon).", "r²SCAN single point, 20 runs: from 14 s to 27 s (both of those: 72 atoms, 4 k-points) on 4 vCPUs (AMD EPYC), summing to 6.3 min.", "r²SCAN single point, 50 runs: from 7 s (72 atoms, 6 k-points) to 21 s (90 atoms, 2×2×2 k-mesh) on 16 vCPUs, summing to 11 min.", "r²SCAN DFPT permittivity and Born charges with their ground state (18 atoms, 100 k-points, further k-points of its own for the field's response): 19 s on 16 vCPUs (AMD EPYC).", "phono3py and FourPhonon, phonon Boltzmann transport with three-phonon scattering and randomly sampled four-phonon processes, after a fit of force constants to given forces (18 atoms, 405 three-phonon q-points): 2.8 min on 16 vCPUs (AMD EPYC).", "Together these used 4.2 vCPU-hours."]}}